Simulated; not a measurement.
{"material": "amorphous SiO₂/largely crystalline HfO₂ with an oxide layer of 75% Al and 25% Ag", "family": "dipole layers between amorphous silica and largely crystalline hafnia", "design": {"dopant": "Al", "codopant": "Ag", "share": 25}, "added_cations_1e14_per_cm2": {"Ag": 1.81, "Al": 5.44}, "method": "Learned potentials made this structure. NEP89 quenched the two films, and PET-MAD relaxed them, and then, with every mass set to 25 u, melted the middle of the stack at 5000 K, held it at 3200 K for 4.5 ps, cooled it to 1400 K in 9 ps and then to 100 K, and relaxed it. r²SCAN at 500 eV (PAW, Γ point, dipole correction) then relaxed it for up to 12 steps, towards 0.12 eV/Å. Atoms tagged 0 stayed where the potentials put them, and those tagged 2 moved as one body. The undoped stacks' and crystalline oxides' values were calculated beforehand in the DFT code, with the same PAW files. A threshold shift is the vacuum step of a blank, which is the same stack with a layer of HfO₂, less this stack's.", "check_against_measurements": "This method missed its check: for six elements, differences between mean shifts were 0.32 V off, where 0.25 was allowed and predicting no change gives 0.44. That supports a large change's direction, and not its size. The other quantities are unchecked. No measured shift was compared for Ag. Measured with Al alone, in other stacks: +40 mV for each 10¹⁴/cm² (Suarez-Segovia et al., IEEE Electron Device Letters), and +0.12 V for 0.56 nm of its oxide (Zheng et al., IEEE Transactions on Electron Devices, 2022).", "limits": "There is no silicon channel, gate metal or fixed charge, and the layer was put at the interface by hand. The potentials have no explicit long-range electrostatics. PET-MAD's energies favour large dipoles more than r²SCAN's do, so it probably exaggerates differences between layers. The slab's free faces can set its gap. The melt's height is fixed by an assumed volume for each oxide, which the added thickness mostly repeats.", "note": "This is one small glass. Its step scatters from glass to glass by 0.6 to 1.2 V, depending on the layer, so only the mean of many is a prediction. A state's shares are as the DFT code divides it among the atoms, and another division would give other shares.", "zero_of_the_shifts": "The blank only adds HfO₂ to HfO₂, which should shift nothing, yet its vacuum step lies 0.26 ± 0.05 V from that of the stack with no layer, for an unknown cause. So the zero of these shifts is unsure by about that much, and those from the blank were mostly more negative than the measured ones.", "threshold_shift_of_all_cells_V": {"mean": -0.353, "standard_error": 0.078, "cells": 125, "mean_from_the_stack_with_no_layer": -0.095}, "r2SCAN": {"vacuum_step_hafnia_less_silica_eV": -1.611, "slab_gap_eV": 3.693, "highest_filled_state_shares": {"O": 0.39, "Si": 0.0, "Hf": 0.03, "Al": 0.01, "Ag": 0.57}, "lowest_empty_state_shares": {"O": 0.52, "Si": 0.02, "Hf": 0.23, "Al": 0.03, "Ag": 0.2}, "threshold_shift_V": 0.188, "largest_force_left_eV_per_angstrom": 0.097, "dopants": {"Ag": {"effective_coordination_number": 3.61, "oxygen_bond_angstrom": 2.384, "share_of_its_oxygens_on_Si": 0.25, "share_of_its_oxygens_on_Hf": 0.88}, "Al": {"effective_coordination_number": 4.03, "oxygen_bond_angstrom": 1.781, "share_of_its_oxygens_on_Si": 0.32, "share_of_its_oxygens_on_Hf": 0.63}}, "Si_O_Si_bridges": 41, "oxygens_on_one_Si": 14, "O_O_bonds": 0}, "structure_from_the_learned_potentials": {"cell_angstrom": [10.5, 10.5, 29.0], "elements": "O O Si O O O O O O Si Si O Si Si Si O O O Si O O O Si O O O Si Si O O Si O O O Si O Si O O Si O O O O O Si O Si O Si Si O O Si Si Si O O O O O Si O O O O Si Si O O O O Hf Hf O Hf O O Hf O Hf O O Hf Hf O Hf O Hf O O O O O O Hf O O O O O Hf O Hf O O Hf Hf O O Hf O O O O O O O O O Hf O O O O Hf O O Hf Hf Hf O O Hf O Hf Hf O O O O O Hf O O Al Ag O O Al O Al O O Al O O Al O Al O Ag", "tags": "100001000111110101000100000111101001000111011101100111001001000100101010111212121111222121222211111122111121212122212122121122121111222222221122111111111111111111", "positions_angstrom": [[5.306, 4.16, 10.402], [2.27, 1.735, 8.627], [4.449, 5.534, 6.429], [8.019, 7.15, 5.437], [8.524, 3.012, 6.661], [10.137, 5.051, 10.636], [5.318, 6.712, 5.688], [0.569, 9.319, 8.877], [6.514, 10.289, 7.927], [3.038, 0.82, 9.791], [0.192, 8.662, 11.833], [5.916, 8.596, 10.041], [2.142, 1.889, 12.453], [3.184, 1.905, 18.759], [6.81, 8.898, 8.744], [8.171, 3.409, 14.353], [5.598, 1.404, 6.064], [8.329, 9.05, 9.352], [6.651, 0.181, 6.329], [6.735, 7.722, 7.634], [9.37, 0.597, 8.08], [6.951, 1.406, 15.373], [8.494, 4.187, 7.774], [1.124, 5.967, 8.552], [9.398, 8.479, 7.128], [2.342, 7.92, 7.406], [1.857, 1.486, 7.039], [9.398, 3.644, 10.417], [4.46, 1.026, 10.618], [3.57, 8.77, 14.659], [9.99, 1.058, 12.158], [7.057, 4.287, 8.474], [4.77, 7.458, 12.131], [2.818, 5.676, 6.335], [5.484, 4.293, 8.819], [2.309, 3.503, 12.418], [4.62, 2.615, 6.562], [8.17, 0.663, 5.892], [8.886, 5.684, 7.358], [6.136, 7.557, 11.268], [1.708, 8.72, 12.398], [7.149, 8.011, 12.486], [1.88, 10.378, 6.807], [6.779, 6.206, 10.654], [0.762, 1.412, 13.165], [0.734, 6.125, 10.158], [4.791, 5.529, 8.024], [1.706, 4.986, 12.6], [10.179, 10.131, 11.392], [1.972, 9.331, 8.04], [1.638, 6.504, 7.086], [9.965, 2.296, 11.086], [3.533, 1.393, 13.148], [6.567, 4.704, 11.28], [9.27, 1.555, 6.757], [6.573, 7.714, 6.015], [0.108, 7.553, 10.636], [0.367, 1.914, 6.48], [4.869, 4.063, 5.829], [6.047, 2.083, 12.589], [4.868, 2.918, 8.163], [9.285, 6.987, 6.475], [3.149, 9.836, 9.032], [6.174, 4.804, 12.8], [9.59, 3.572, 8.802], [6.321, 9.27, 5.542], [4.894, 1.031, 12.222], [9.541, 9.507, 8.384], [2.027, 1.139, 11.021], [3.066, 2.214, 6.242], [1.952, 5.785, 11.199], [0.346, 6.641, 6.084], [4.99, 4.144, 19.523], [5.305, 8.415, 13.785], [1.612, 8.545, 18.654], [3.117, 0.743, 22.026], [3.01, 4.032, 15.737], [8.367, 9.835, 21.547], [2.864, 7.013, 18.435], [6.616, 7.43, 23.561], [8.293, 4.755, 19.258], [7.916, 3.825, 11.056], [10.07, 5.729, 19.912], [1.939, 7.886, 14.151], [10.117, 5.991, 22.037], [3.113, 4.617, 23.511], [8.37, 3.326, 23.134], [7.27, 8.792, 14.957], [4.868, 8.578, 23.131], [3.078, 5.724, 19.94], [1.368, 7.107, 21.745], [4.866, 1.862, 21.74], [4.867, 7.109, 21.743], [3.115, 9.867, 23.494], [5.221, 0.03, 17.32], [7.021, 10.069, 16.55], [4.597, 7.912, 18.955], [6.791, 8.667, 18.159], [10.071, 0.569, 19.83], [8.417, 0.44, 17.564], [10.115, 7.429, 23.56], [3.117, 5.99, 22.037], [6.504, 5.864, 19.951], [1.013, 4.318, 19.562], [6.708, 0.602, 19.862], [9.845, 3.216, 19.434], [6.616, 5.993, 22.034], [5.332, 9.82, 19.165], [10.121, 2.176, 23.554], [5.53, 6.523, 14.828], [8.367, 8.581, 23.132], [0.209, 4.824, 13.173], [8.372, 4.585, 21.554], [1.371, 1.861, 21.735], [1.362, 9.833, 21.547], [2.376, 5.928, 13.809], [6.619, 9.873, 23.503], [8.316, 6.092, 14.271], [4.872, 9.834, 21.548], [10.122, 4.619, 23.512], [1.323, 10.31, 19.37], [3.117, 2.173, 23.561], [6.214, 4.198, 15.679], [2.799, 3.152, 19.731], [4.862, 4.583, 21.555], [4.866, 3.326, 23.136], [8.115, 3.156, 17.631], [6.617, 4.62, 23.505], [4.508, 5.264, 16.051], [8.357, 1.66, 19.109], [1.414, 5.326, 15.919], [1.466, 5.371, 17.922], [8.366, 7.11, 21.743], [10.119, 0.742, 22.028], [6.617, 2.179, 23.557], [1.367, 8.577, 23.132], [6.617, 0.744, 22.029], [3.119, 7.427, 23.563], [10.116, 9.871, 23.502], [8.368, 1.861, 21.741], [5.032, 5.522, 17.968], [3.382, 0.513, 19.764], [1.37, 3.326, 23.133], [1.367, 4.582, 21.552], [7.787, 6.131, 17.87], [7.47, 3.003, 16.044], [9.398, 7.016, 16.802], [3.134, 6.693, 16.464], [0.684, 7.24, 15.578], [7.397, 1.882, 13.649], [5.378, 10.133, 12.836], [9.437, 4.659, 14.298], [10.194, 4.461, 15.836], [8.671, 0.942, 13.034], [6.731, 5.281, 14.32], [4.523, 2.56, 18.144], [6.801, 3.319, 19.697], [6.28, 6.944, 18.51], [1.896, 1.266, 18.012], [8.315, 7.848, 13.777], [9.912, 8.194, 13.205], [4.09, 1.842, 15.564]]}, "structure_after_r2SCAN": {"cell_angstrom": [10.5, 10.5, 29.0], "elements": "O O Si O O O O O O Si Si O Si Si Si O O O Si O O O Si O O O Si Si O O Si O O O Si O Si O O Si O O O O O Si O Si O Si Si O O Si Si Si O O O O O Si O O O O Si Si O O O O Hf Hf O Hf O O Hf O Hf O O Hf Hf O Hf O Hf O O O O O O Hf O O O O O Hf O Hf O O Hf Hf O O Hf O O O O O O O O O Hf O O O O Hf O O Hf Hf Hf O O Hf O Hf Hf O O O O O Hf O O Al Ag O O Al O Al O O Al O O Al O Al O Ag", "tags": "100001000111110101000100000111101001000111011101100111001001000100101010111212121111222121222211111122111121212122212122121122121111222222221122111111111111111111", "positions_angstrom": [[5.315, 4.162, 10.402], [2.27, 1.735, 8.627], [4.449, 5.534, 6.429], [8.019, 7.15, 5.437], [8.524, 3.012, 6.661], [10.09, 5.096, 10.623], [5.318, 6.712, 5.688], [0.569, 9.319, 8.877], [6.514, 10.289, 7.927], [3.06, 0.821, 9.774], [0.256, 8.682, 11.822], [5.925, 8.572, 10.036], [2.217, 1.89, 12.444], [3.232, 2.009, 18.687], [6.81, 8.898, 8.744], [8.224, 3.427, 14.298], [5.598, 1.404, 6.064], [8.331, 9.05, 9.353], [6.651, 0.181, 6.329], [6.735, 7.722, 7.634], [9.37, 0.597, 8.08], [6.997, 1.429, 15.304], [8.494, 4.187, 7.774], [1.124, 5.967, 8.552], [9.398, 8.479, 7.128], [2.342, 7.92, 7.406], [1.857, 1.486, 7.039], [9.409, 3.657, 10.414], [4.494, 1.031, 10.576], [3.652, 8.782, 14.622], [10.066, 1.083, 12.146], [7.057, 4.287, 8.474], [4.839, 7.422, 12.134], [2.818, 5.676, 6.335], [5.484, 4.293, 8.819], [2.402, 3.499, 12.419], [4.62, 2.615, 6.562], [8.17, 0.663, 5.892], [8.886, 5.684, 7.358], [6.19, 7.531, 11.25], [1.777, 8.73, 12.372], [7.22, 8.007, 12.441], [1.88, 10.378, 6.807], [6.832, 6.178, 10.648], [0.834, 1.426, 13.161], [0.732, 6.126, 10.15], [4.791, 5.529, 8.024], [1.77, 4.973, 12.566], [10.249, 10.155, 11.383], [1.972, 9.331, 8.04], [1.638, 6.504, 7.086], [10.038, 2.341, 11.097], [3.605, 1.371, 13.12], [6.59, 4.68, 11.271], [9.27, 1.555, 6.757], [6.573, 7.714, 6.015], [0.154, 7.565, 10.641], [0.367, 1.914, 6.48], [4.869, 4.063, 5.829], [6.097, 2.075, 12.528], [4.868, 2.918, 8.163], [9.285, 6.987, 6.475], [3.149, 9.836, 9.032], [6.207, 4.779, 12.794], [9.59, 3.572, 8.802], [6.321, 9.27, 5.542], [4.949, 1.016, 12.172], [9.541, 9.507, 8.384], [2.067, 1.149, 11.014], [3.066, 2.214, 6.242], [1.965, 5.738, 11.148], [0.346, 6.641, 6.084], [5.032, 4.24, 19.452], [5.377, 8.417, 13.755], [1.711, 8.637, 18.572], [3.173, 0.859, 21.942], [3.076, 4.041, 15.684], [8.423, 9.951, 21.463], [2.929, 7.084, 18.326], [6.672, 7.546, 23.476], [8.337, 4.836, 19.177], [7.924, 3.778, 11.049], [10.126, 5.818, 19.824], [2.014, 7.899, 14.124], [10.172, 6.107, 21.953], [3.169, 4.732, 23.426], [8.426, 3.442, 23.049], [7.337, 8.81, 14.915], [4.924, 8.694, 23.047], [3.141, 5.833, 19.86], [1.424, 7.223, 21.66], [4.921, 1.977, 21.656], [4.923, 7.225, 21.658], [3.171, 9.983, 23.41], [5.29, 0.102, 17.237], [7.095, 10.109, 16.489], [4.658, 7.998, 18.849], [6.864, 8.752, 18.107], [10.138, 0.669, 19.753], [8.484, 0.5, 17.485], [10.171, 7.545, 23.476], [3.173, 6.106, 21.953], [6.56, 5.976, 19.87], [1.056, 4.4, 19.488], [6.756, 0.697, 19.774], [9.896, 3.304, 19.359], [6.672, 6.109, 21.95], [5.378, 9.912, 19.088], [10.177, 2.292, 23.469], [5.616, 6.535, 14.786], [8.423, 8.696, 23.048], [0.276, 4.803, 13.139], [8.428, 4.701, 21.47], [1.427, 1.976, 21.651], [1.418, 9.948, 21.462], [2.434, 5.939, 13.755], [6.675, 9.988, 23.419], [8.382, 6.097, 14.22], [4.928, 9.949, 21.464], [10.178, 4.735, 23.427], [1.382, 10.395, 19.284], [3.173, 2.289, 23.476], [6.276, 4.21, 15.646], [2.86, 3.25, 19.67], [4.918, 4.699, 21.47], [4.922, 3.442, 23.051], [8.163, 3.205, 17.564], [6.673, 4.735, 23.421], [4.568, 5.281, 15.986], [8.422, 1.726, 19.026], [1.477, 5.317, 15.846], [1.539, 5.426, 17.845], [8.421, 7.226, 21.658], [10.175, 0.857, 21.943], [6.673, 2.295, 23.472], [1.423, 8.692, 23.047], [6.673, 0.86, 21.944], [3.175, 7.543, 23.479], [10.172, 9.986, 23.418], [8.424, 1.976, 21.656], [5.08, 5.604, 17.894], [3.442, 0.616, 19.679], [1.426, 3.441, 23.049], [1.423, 4.697, 21.468], [7.825, 6.204, 17.784], [7.528, 3.016, 15.982], [9.471, 7.038, 16.75], [3.198, 6.726, 16.36], [0.738, 7.235, 15.527], [7.448, 1.901, 13.582], [5.447, 10.116, 12.765], [9.498, 4.666, 14.256], [10.253, 4.457, 15.793], [8.741, 0.965, 13.011], [6.801, 5.282, 14.288], [4.572, 2.652, 18.064], [6.842, 3.427, 19.633], [6.324, 7.032, 18.421], [1.935, 1.376, 17.948], [8.376, 7.855, 13.739], [9.977, 8.225, 13.195], [4.237, 1.846, 15.547]]}, "run_times": ["melt and quench of 2 cells with the learned potential PET-MAD, 64 runs (162 atoms): 2,179 to 6,500 s each on 4 vCPUs (AMD EPYC, Intel Xeon).", "r²SCAN relaxation, 127 runs (162 atoms): 92 to 948 s each on 16 vCPUs (AMD EPYC, Intel Xeon).", "HSE06 single point, 4 runs (162 atoms): 328 to 1,134 s each on 16 vCPUs (AMD EPYC, Intel Xeon)."]}